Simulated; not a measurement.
{"formula": "Pb(SeH)I", "space_group": "P6_3mc", "property": "effective masses", "method": {"name": "r²SCAN+rVV10 without spin–orbit coupling or phonons, as the bare bands' conductivity masses, averaged over each edge's carriers at 300 K", "program": "The DFT code and BoltzTraP2 26.3.1", "known_error": "Without spin–orbit coupling, masses in compounds of Tl, Pb, Bi, Po or At can be far off, and in our tests on two lead chalcogenides were about four times the measured ones or more."}, "notes": ["A carrier's mass is the harmonic mean over directions.", "The distance to the next band is the least at one k-point, among the states within 0.1 eV of the edge.", "Spin–orbit coupling on its heavy atoms can change the masses markedly.", "Spin–orbit coupling splits a degenerate valence top, and can make the holes' density-of-states mass lighter.", "The remaining notes are on the crystal's structure and ground state.", "Without spin–orbit coupling, the gap in r²SCAN+rVV10 of a compound of Pb, Bi or Po can be far wider than the real one, as it is in PbTe and Bi₂Te₃.", "With spin–orbit coupling a gap in r²SCAN+rVV10 is usually too narrow, so it needn't be nearer the real one than the gap without."], "structure": {"cell": {"a": 4.719, "c": 12.78}, "sites": [["Pb", "2b", "1/3", "2/3", 0], ["H", "2a", 0, 0, 0.2139], ["Se", "2a", 0, 0, 0.0991], ["I", "2b", "1/3", "2/3", 0.3487]], "relaxed_in": "r²SCAN+rVV10", "starting_structure": "a calculated one, made by putting other elements into a structure from the Materials Project or the Crystallography Open Database and relaxing it with the learned potential PET-OMat"}, "values": {"electron_mass_mₑ": 0.49, "electron_masses_by_direction_mₑ": {"in the ab plane": 0.34, "along c": 4.8}, "electron_density_of_states_mass_mₑ": 0.78, "effective_density_of_conduction_states_at_300_K_per_cm3": 1.7e+19, "conduction_bottom_at": "Γ", "distance_to_the_next_conduction_band_eV": 0.0, "hole_mass_mₑ": 1.1, "hole_masses_by_direction_mₑ": {"in the ab plane": 1.0, "along c": 1.2}, "hole_density_of_states_mass_mₑ": 2.9, "effective_density_of_valence_states_at_300_K_per_cm3": 1.2e+20, "valence_top_at": "K", "distance_to_the_next_valence_band_eV": 0.0}, "ground_state": {"method": "r²SCAN+rVV10", "program": "dft", "energy_above_hull_meV_per_atom": 53, "magnetic_order": "none"}, "notes_on_the_results": {"notes": ["Two bands meet at the valence top, to within 5 meV."]}, "run_times": {"this_property": ["r²SCAN+rVV10 single point with band energies, 2 runs (8 atoms, 50 k-points): 9 s (bands at 1 k-point) and 25 s (bands at 36 k-points) on 4 vCPUs (Intel Xeon).", "r²SCAN+rVV10 single point with band energies, 4 runs (8 atoms, 50 k-points): from 13 s (bands at 171 k-points) to 45 s (bands at 320 k-points) on 16 vCPUs (Intel Xeon), summing to 98 s.", "BoltzTraP2, band interpolation and Boltzmann transport (8 atoms, 4 bands, 302 irreducible k-points): 7 s on 4 vCPUs (Intel Xeon).", "Together these used 29 vCPU-minutes."]}}